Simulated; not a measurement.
{"formula": "La4Se3", "space_group": "R-3m", "property": "plasma frequency and Fermi velocity", "method": {"name": "r²SCAN+rVV10", "program": "The DFT code and BoltzTraP2 26.3.1", "known_error": "In our tests on 28 metals, its plasma frequencies missed the measured ones by 13% in the median and were mostly too high, most of all in the magnets Fe and FeSn, at 1.7 and 2.6 times the measured."}, "notes": ["BoltzTraP2 interpolated the bands from 765 irreducible k-points. The sums over the Fermi surface are at 300 K, without spin–orbit coupling. The plasma frequency is Drude's, unscreened. All electrons are taken to have one mean free path λ, which isn't calculated. Correlations that make electrons heavier are left out.", "These are the figures of the magnetic order that is given, and can change much with that order."], "caution": "The crystal's structure or ground state is in some doubt; see the notes after the results.", "structure": {"cell": {"a": 4.222, "c": 42.108}, "sites": [["La", "6c", 0, 0, 0.1278], ["La", "6c", 0, 0, 0.3769], ["Se", "3a", 0, 0, 0], ["Se", "6c", 0, 0, 0.2479]], "relaxed_in": "r²SCAN+rVV10", "starting_structure": "a calculated one from the Alexandria database"}, "values": {"plasma_frequency_eV": 2.41, "rms_fermi_velocity_1e5_m_per_s": 3.8, "resistivity_times_mean_free_path_1e-16_ohm_m2": 36.1, "lowest_plasma_frequency_eV": 1.09, "highest_plasma_frequency_eV": 2.85, "resistivity_times_mean_free_path_along_best_axis_1e-16_ohm_m2": 26.7, "resistivity_times_mean_free_path_along_worst_axis_1e-16_ohm_m2": 121}, "ground_state": {"method": "r²SCAN+rVV10", "program": "dft", "energy_above_hull_meV_per_atom": 74, "magnetic_order": "antiferromagnetic"}, "notes_on_the_results": {"notes": ["The plasma frequency is 2.85 eV in the ab plane and 1.09 along c, with a root mean square of 2.41. On their own k-mesh, these sums have 0.48 states per eV and atom at the Fermi level.", "The resistivity times λ is 26.7 × 10⁻¹⁶ Ω m² in the ab plane and 121 along c, with a harmonic mean of 36.1.", "The remaining notes are on the crystal's structure and ground state.", "Only some starts reach its moments, and DFT often gives such a metal moments that the real one lacks, so this one's may not be real."]}, "run_times": {"this_property": ["r²SCAN+rVV10 single point with band energies, 7 runs (7 atoms, 432 k-points, spin-polarised): from 26 s (bands at 299 k-points) to 71 s (bands at 765 k-points) on 16 vCPUs (AMD EPYC), summing to 5.1 min.", "BoltzTraP2, band interpolation and Boltzmann transport, 4 runs (7 atoms, 10 bands): from 4 s (49 irreducible k-points) to 7 s (765 irreducible k-points) on 4 vCPUs (AMD EPYC), summing to 21 s.", "Together these used 83 vCPU-minutes."]}}